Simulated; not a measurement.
{"formula": "TbCoC", "space_group": "P4_2/mmc", "property": "plasma frequency and Fermi velocity", "method": {"name": "r²SCAN", "program": "Our DFT code and BoltzTraP2 26.3.1", "known_error": "In our tests on 28 metals, its plasma frequencies missed the measured ones by 13% in the median and were mostly too high, most of all in the magnets Fe and FeSn, at 1.7 and 2.6 times the measured."}, "notes": ["BoltzTraP2 interpolated the bands from 905 irreducible k-points. The sums over the Fermi surface are at 300 K, without spin–orbit coupling. The plasma frequency is Drude's, unscreened. All electrons are taken to have one mean free path λ, which isn't calculated. Correlations that make electrons heavier are left out.", "These are the figures of the magnetic order that is given, and can change much with that order.", "The remaining notes are on the crystal's structure and ground state.", "Tb is calculated as trivalent, with its 4f electrons held in the core, so their moment and levels are left out. Its PAW file is pslibrary's, regenerated with an added f projector that was set by agreement with VASP.", "r²SCAN can give a metal moments that are too large, or that the real one lacks, and can choose the wrong order."], "caution": "Some of these results are doubtful; see the notes after them.", "values": {"plasma_frequency_eV": 0.89, "rms_fermi_velocity_1e5_m_per_s": 1.54, "resistivity_times_mean_free_path_1e-16_ohm_m2": 102, "lowest_plasma_frequency_eV": 0.73, "highest_plasma_frequency_eV": 0.97, "resistivity_times_mean_free_path_along_best_axis_1e-16_ohm_m2": 91.1, "resistivity_times_mean_free_path_along_worst_axis_1e-16_ohm_m2": 136}, "structure": {"cell": {"a": 3.634, "c": 6.982}, "sites": [["Tb", "2e", 0, 0, 0.25], ["Co", "2b", 0.5, 0.5, 0], ["C", "2c", 0, 0.5, 0]], "relaxed_in": "r²SCAN", "starting_structure": "a calculated one from the Materials Project"}, "ground_state": {"method": "r²SCAN", "program": "our DFT code", "energy_above_hull_meV_per_atom": 0, "magnetic_order_without_4f_moments": "antiferromagnetic"}, "notes_on_the_results": {"notes": ["The plasma frequency is 0.97 eV in the ab plane and 0.73 along c, with a root mean square of 0.89. On their own k-mesh, these sums have 0.20 states per eV and atom at the Fermi level.", "The resistivity times λ is 91.1 × 10⁻¹⁶ Ω m² in the ab plane and 136 along c, with a harmonic mean of 102.", "In this method it has few carriers, whose number rests on a slight overlap of the bands, so these figures are only rough."]}, "run_times": {"this_property": ["Our DFT code, r²SCAN single point with band energies, 12 runs (24 atoms, 245 k-points, spin-polarised): from 31 s (bands at 27 k-points) to 2.0 min (bands at 301 k-points) on 16 vCPUs (AMD EPYC), summing to 14 min.", "BoltzTraP2, band interpolation and Boltzmann transport, 5 runs (24 atoms): from 4 s (16 bands, 27 irreducible k-points) to 20 s (18 bands, 905 irreducible k-points) on 4 vCPUs (AMD EPYC), summing to 38 s.", "Together these used 3.9 vCPU-hours."]}}